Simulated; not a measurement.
{"formula": "BN2S2OF7", "space_group": "P2_1/m", "property": "relaxed structure and formation energy", "method": {"name": "r²SCAN+rVV10", "program": "dft", "known_error": "On crystals of molecules or chains in our tests, it missed measured formation enthalpies by 0.07 eV per atom and volumes by 3% on average; but in 131 F-rich crystals, r²SCAN+rVV10, mostly without a U, made every volume smaller than the measured one, by 6% on average. Its competing phases and elements may have used any of our builds. Put on one zero, their energies agreed within 0.13 meV per atom in nine of ten, but about one magnetic run in fifty ended in another state."}, "notes": ["The hull is built from a list of measured and predicted phases of these elements, in the same method. Most of those were relaxed by a learned potential and then loosely by DFT, which in a few left the potential's cell as it was.", "The cohesive energy is relative to free atoms, and not to free molecules.", "A label such as N1 counts that element's sites, in the structure's order.", "Our list of phases has no other structure of this formula, so none was compared.", "In a crystal of molecules, the gap in r²SCAN+rVV10 was typically 35 to 45% narrower than by G₀W₀ in our tests."], "structure": {"cell": {"a": 5.768, "b": 7.643, "c": 8.005, "beta": 109.66}, "sites": [["B", "2e", 0.1481, 0.25, 0.1735], ["N", "2e", 0.6415, 0.25, 0.6539], ["N", "2e", 0.9579, 0.25, 0.978], ["S", "2e", 0.711, 0.25, 0.8625], ["S", "2e", 0.8306, 0.25, 0.5602], ["O", "2e", 0.0863, 0.25, 0.6438], ["F", "2e", 0.3797, 0.25, 0.1603], ["F", "4f", 0.1083, 0.1003, 0.2593], ["F", "4f", 0.2498, 0.6015, 0.5729], ["F", "4f", 0.4598, 0.6019, 0.1192]], "relaxed_in": "r²SCAN+rVV10", "before_relaxation": {"source": "a calculated one from the Materials Project", "space_group": "P2_1/m", "cell": {"a": 6.14, "b": 8.041, "c": 8.249, "beta": 110.54}, "sites": [["B", "2e", 0.1323, 0.25, 0.1736], ["N", "2e", 0.6452, 0.25, 0.6598], ["N", "2e", 0.9439, 0.25, 0.9816], ["S", "2e", 0.7106, 0.25, 0.8647], ["S", "2e", 0.8233, 0.25, 0.5693], ["O", "2e", 0.0669, 0.25, 0.651], ["F", "2e", 0.3499, 0.25, 0.157], ["F", "4f", 0.0964, 0.1059, 0.2571], ["F", "4f", 0.2572, 0.6074, 0.564], ["F", "4f", 0.4565, 0.6069, 0.1217]]}}, "values": {"formation_energy_eV_per_atom": -1.551, "energy_above_hull_meV_per_atom": 255, "cohesive_energy_eV_per_atom": 3.94, "band_gap_eV": 6.2, "gap_is_direct": false, "least_direct_gap_eV": 6.23, "density_g_per_cm3": 2.52, "volume_Å3_per_atom": 12.78, "magnetic_order": "none", "dimensions_of_bonding": 0, "is_polar": false, "nearest_neighbours_Å": {"B–F": 1.38, "S–O": 1.4, "N–S": 1.41, "S–F": 1.52}, "neighbours": {"B": "3 F (1 at 1.38 and 2 at 1.39 Å) and 1 N at 1.58 Å", "N1": "2 S at 1.52 and 1.58 Å (124° apart)", "N2": "1 S at 1.41 Å and 1 B at 1.58 Å (S–N–B 149°)", "S1": "2 N at 1.41 and 1.58 Å and 2 F at 1.54 Å", "S2": "1 O at 1.40 Å, 1 N at 1.52 Å and 2 F at 1.52 Å", "O": "1 S at 1.40 Å", "F1 and F2": "1 B at 1.38 to 1.39 Å", "F3 and F4": "1 S at 1.52 to 1.54 Å"}, "lowest_mixture_of_other_formulas": [{"formula": "(SF3)(BF4)", "space_group": "Pnma", "share_of_atoms": 0.346, "formation_energy_eV_per_atom": -2.39, "structure_is_from": "the Materials Project"}, {"formula": "SOF2", "space_group": "P2_1/c", "share_of_atoms": 0.308, "formation_energy_eV_per_atom": -1.651, "structure_is_from": "the Materials Project"}, {"formula": "N2", "space_group": "P4_2/mnm", "share_of_atoms": 0.154, "formation_energy_eV_per_atom": -0.047, "structure_is_from": "the Materials Project"}, {"formula": "BF3", "space_group": "P2_1/c", "share_of_atoms": 0.154, "formation_energy_eV_per_atom": -3.015, "structure_is_from": "the Materials Project"}, {"formula": "S", "share_of_atoms": 0.038}], "energy_above_that_mixture_meV_per_atom": 255}, "notes_on_the_results": {"notes": ["DFT reaches this structure both by itself and after a learned potential has taken the relaxation's first steps. No distortion of lower symmetry was looked for, except any that an order of spins or orbitals brings, so the crystal may be unstable against one.", "Through its 1 N and 3 F, B shares a corner with 1 S. Through its 2 N and 2 F, S1 shares corners with 1 B and 1 S (S–N–S 124°). Through its 1 N, 1 O and 2 F, S2 shares a corner with 1 S (S–N–S 124°).", "The strongest bonds, judged by their lengths, form separate BN₂S₂OF₇ groups, and the shortest contact between those is F–F at 2.62 Å.", "The formation energy is relative to α-rhombohedral B, N₂ molecules, orthorhombic S₈, O₂ molecules and F₂ molecules.", "No moments survive from a start with parallel spins.", "The band gap is indirect, from a point near k = (0, 0.34, 0) to Γ. At their nearest, the two edges' k-points lie 0.28 Å⁻¹ apart. The least direct gap lies at Γ. Here k is in the reciprocal axes of the conventional cell."]}, "run_times": {"relaxation_and_ground_state": ["r²SCAN+rVV10 single point, 2 runs (26 atoms, 24 k-points, spin-polarised): 5 to 9 s each on 16 vCPUs.", "r²SCAN+rVV10 relaxation, 3 runs (26 atoms): from 32 s (20 k-points, 8 steps) to 51 s (24 k-points, 13 steps) on 4 vCPUs (Intel Xeon), summing to 1.9 min.", "r²SCAN+rVV10 relaxation (26 atoms, 120 k-points, 2 steps): 15 s on 16 vCPUs (Intel Xeon).", "r²SCAN+rVV10 single point with band energies, 2 runs (26 atoms, 36 k-points): 19 s (bands at 14 k-points) and 35 s (bands at 75 k-points) on 4 vCPUs (Intel Xeon 6975P-C).", "Together these used 19 vCPU-minutes."]}}